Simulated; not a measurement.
{"material": "amorphous Ta₆₈Al₁₆Zr₁₆ oxide", "nominal_atomic_percent": {"Al": 4.91, "O": 69.33, "Ta": 20.86, "Zr": 4.91}, "how_its_cells_were_made": "The learned potential PET-MAD-S 1.6 cooled 6 melts of about 101 atoms (starting temperature 4100 to 4400 K) at 90 to 98 K/ps, with its pressure corrected to DFT's, to 45% of their starting temperature, and then to 300 K in a few ps. VASP, in r²SCAN+rVV10 without spin, then relaxed each glass's atoms and volume at 0 K. Springs kept the hot anions from pairing. So fast a quench leaves more disorder than a real glass has, and the composition may really crystallise or unmix.", "cell": "Number 6 of 6. One cell's values scatter about the glass's.", "atoms_in_the_cell": {"Al": 5, "O": 70, "Ta": 21, "Zr": 5}, "structure": {"method": "A learned potential's quench, last relaxed in r²SCAN+rVV10 by our DFT code.", "cubic_cell_side_angstrom": 10.997, "positions_angstrom": {"Al": [[7.04, 10.37, 1.25], [0.38, 8.46, 1.53], [3.23, 4.44, 2.87], [6.29, 4.26, 8.52], [2.72, 10.6, 8.52]], "O": [[3.45, 4.78, 6.24], [6.03, 0.93, 9.13], [2.67, 5.56, 1.35], [2.56, 10.9, 2.19], [5.56, 7.35, 2.19], [6.02, 9.52, 5.35], [7.91, 0.77, 0.27], [5.51, 0.29, 0.81], [3.61, 10.8, 4.47], [10.2, 5.97, 6.68], [1.83, 8.46, 5.31], [7.83, 7.67, 3.34], [6.96, 3.02, 1.42], [10.07, 7.43, 2.26], [2.84, 0.33, 10.11], [5.74, 4.18, 10.18], [6.3, 3.72, 5.19], [1.91, 6.64, 7.2], [6.5, 6.98, 9.33], [10.17, 1.63, 5.91], [4.21, 10.54, 7.66], [4.55, 7.55, 6.99], [4.18, 2.39, 0.2], [1.16, 0.27, 4.73], [5.44, 6.45, 4.8], [3.82, 9.01, 0.73], [1.4, 0.3, 7.57], [10.09, 4.58, 1.71], [0.26, 7.63, 10.89], [7.71, 3.21, 8.71], [10.32, 2.14, 8.5], [7.82, 6.18, 0.81], [10.71, 3.27, 3.89], [2.97, 2.01, 5.97], [5.11, 3.3, 7.66], [4.5, 6.56, 0.16], [5.54, 1.17, 5.91], [1.97, 8.2, 2.29], [6.29, 9.93, 2.9], [4.21, 3.54, 4.04], [3.36, 5.16, 9.12], [7.43, 7.4, 5.91], [10.36, 1.35, 2.33], [6.69, 5.5, 7.33], [10.61, 8.3, 8.01], [8.01, 2.53, 3.77], [0.23, 9.57, 3.11], [8.71, 10.88, 4.3], [8.88, 3.88, 6.19], [8.84, 10.03, 1.68], [6.79, 8.93, 0.26], [5.63, 1.58, 3.24], [0.32, 10.01, 0.58], [4.78, 4.35, 1.89], [1.91, 3.27, 2.68], [10.08, 8.4, 5.26], [3.95, 8.4, 3.78], [0.5, 4.78, 8.88], [1.47, 3.6, 0.24], [1.94, 9.14, 9.1], [6.75, 9.31, 7.99], [1.03, 5.95, 4.9], [9.34, 5.59, 4.25], [7.23, 5.1, 3.22], [0.92, 3.57, 6.41], [10.65, 2.04, 0.09], [3.27, 6.06, 3.55], [2.17, 2.84, 8.59], [7.81, 0.9, 7.08], [9.86, 10.49, 9.68]], "Ta": [[6.03, 0.01, 7.58], [0.22, 7.53, 6.41], [8.9, 5.94, 2.36], [8.81, 2.4, 7.42], [9.76, 0.28, 0.4], [2.1, 9.72, 3.76], [9.48, 1.58, 4.07], [1.19, 1.45, 6.17], [6.12, 3.47, 3.02], [6.06, 8.05, 4.03], [6.33, 7.18, 0.19], [2.21, 4.83, 7.77], [0.65, 3.08, 9.57], [0.22, 9.02, 9.69], [5.39, 0.07, 4.28], [10.77, 4.68, 5.3], [0.29, 3.09, 1.83], [6.31, 7.51, 7.47], [4.57, 3.05, 5.9], [3.6, 7.2, 1.88], [3.67, 10.83, 0.69]], "Zr": [[3.31, 6.85, 5.42], [7.5, 5.36, 5.38], [9.3, 9.13, 3.58], [6.15, 2.15, 10.8], [3.8, 4.37, 10.98]]}}, "density": {"method": "The volume that VASP's r²SCAN+rVV10 gave after the learned potential's quench.", "known_error": "It was 4% from the measured density (root mean square) in 45 oxide glasses and dense films.", "g_per_cm3": 6.88}, "thermal_conductivity": {"method": "Calculated by the harmonic theory of Allen and Feldman, in r²SCAN+rVV10 without spin, by our plane-wave PAW DFT code. That relaxed the cell's atoms again at its volume, to 0.003 eV/Å, and found its force constants by perturbation theory, at 500 eV and Γ. They were interpolated to 4×4×4 wavevectors, with the long-ranged forces of the Born charges. A mode's diffusivity sums its couplings to the others by the heat flux, and we gave that sum's delta function a Gaussian's standard deviation of 1.2 meV, which is four spacings of the lower half of the modes. The modes have Bose–Einstein statistics, and the structure is frozen at every temperature. Anharmonicity, the long free paths of sound waves, any electrons' heat and a film's interfaces are left out.", "known_error": "It usually reads low, and it failed its check on films. For about 55 bulk oxide glasses at room temperature, it gave a median 0.8 of the measured value, and 0.65 to 1.1 for eight in ten. About a quarter of those were measured as diffusivities, which we multiplied by our own heat capacities. For 19 oxide and nitride films the median was 0.8 too, but that range was 0.5 to 1.6, and it predicted the changes between one laboratory's films no better than assuming none. In–Zn and In–Ga–Zn oxides read 0.45 to 0.75, and no oxide of Hf or Zr could be checked. Other temperatures are nearly unchecked, and the cold values can be much lower still, as Si₃N₄'s was at 100 K.", "at_300_k_w_per_m_k": 0.74, "along_x_y_and_z_at_300_k_w_per_m_k": [0.729, 0.747, 0.745], "by_temperature_w_per_m_k": {"100 K": 0.368, "150 K": 0.504, "200 K": 0.606, "250 K": 0.683, "300 K": 0.74, "400 K": 0.816, "500 K": 0.861, "600 K": 0.888}}, "dielectric_response": {"method": "Perturbation theory in r²SCAN+rVV10 by our DFT code, on a shifted 2×2×2 mesh, with the ions' part from the harmonic modes at Γ. One soft mode can dominate that part in a cell.", "known_error": "These weren't themselves checked against measurements. In 356 oxide cells both constants were a median 2% above those of a method in VASP, whose static constant erred by about 25% against measured oxides. That one was 1.6 to 1.8 times too high for five of nine films with much La or Zr, and only 0.4 to 0.6 of the four highest measured constants, those of Nb₂O₅, SrTa₂O₆, LaLuO₃ and a bismuth borate.", "electronic_dielectric_constant": 4.12, "static_dielectric_constant": 16.8, "mean_born_charges_e": {"Al": 3.21, "O": -2.35, "Ta": 5.78, "Zr": 5.46}}, "run_times": ["r²SCAN+rVV10 relaxation, perturbation theory with a field and Allen–Feldman sums in our DFT code (101 atoms): 524 s on 16 vCPUs (AMD EPYC)."]}